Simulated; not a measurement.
{"fragment": "PF", "formula": "PF", "face": "PtSi(011)", "about": "Part of a network of reactions for the thermal atomic layer deposition of PtSi on itself. The slab was cut from the crystal at rev-vdW-DF2's lattice (a = 5.657, b = 3.626, c = 5.967 Å), and is 8.2 Å thick, with its lowest 50% of atoms held and Si outermost. In rev-vdW-DF2 it had the lowest surface energy of 37 endings of 9 low-index faces that aren't polar, each in its smallest cell, at chemical potentials midway between those of the film's equilibria with its two neighbouring solids. In rev-vdW-DF2's tests of this slab with Cl, CO and an adatom, a finer k-mesh than the energies' moved an energy of adsorption by up to 0.02 eV (1.4%), and more held layers by 0.11 eV (9.7%), where the percentages are of those energies' mean size.", "method": "Plane-wave PAW DFT. rev-vdW-DF2 made the structures and vibrations, from starts that learned potentials proposed, and r²SCAN+rVV10, optB88-vdW and RPBE are single points on those structures. optB88-vdW is close kin to rev-vdW-DF2, so their agreement shows little, and RPBE has no dispersion, so it binds large fragments too weakly. A star marks what is adsorbed. Each fragment is alone in its cell on a clean face, where a film that grows is crowded and rough. Energies are electronic, with no zero-point energy unless they say so. The slab is Pt48Si48, with its lowest 48 atoms held, in a cell of 1.58 nm² by 25 Å, with a dipole correction. Its k-mesh is 2×2 shifted for structures and 2×2 shifted for energies, which are extrapolated from a Gaussian smearing of 0.2 eV. Each energy had a search for lower electronic states. rev-vdW-DF2's also tested for a magnet, and the other methods have spin only where it found one. Free molecules and solids were relaxed in rev-vdW-DF2 too, in cells and meshes of their own, and each method has one cutoff for them and the slab. Atoms count as bonded within 1.22 times the sum of their covalent radii plus 0.1 Å, and hollows of different stacking aren't told apart. Wavenumbers are with the slab held still, so by the reduced mass the stretch of a bond to one of its atoms is too low, by up to about half where that atom is much the lighter.", "search": "The learned potential PET-MAD relaxed 40 starts, which were made by docking it at random sites. It then tried 16 changes to the lowest. Another learned potential relaxed 48 more starts. DFT relaxed 5 of the proposed structures.", "known_errors": ["Against 9 binding energies of H, O and small molecules on Ru, Rh and Ir, derived from measurements, the mean absolute error was 0.33 eV (29% of the mean size) in rev-vdW-DF2, 0.49 (43%) in r²SCAN+rVV10, 0.33 (29%) in optB88-vdW and 0.29 (25%) in RPBE. In rev-vdW-DF2, all of them were too strong. RPBE's error is mostly that of NH₃ and two alkanes, which it binds too weakly or not at all. In rev-vdW-DF2, 7 differences between them of over 0.2 eV (0.61 on average) were 25% off, and 100% had the right sign. So rev-vdW-DF2 missed our pass mark (0.2 eV and 25%, with differences under 50% off and 85% right in sign). Trends between faces are barely tested. No measured case had a halogen, a precursor or a large ligand, or was on Mo or a compound.", "A random 75 early fragments were searched again, about three times as hard and from another seed. In rev-vdW-DF2 that found a state over 0.1 eV lower (3% of a mean formation energy) in 6 of them, by at most 0.8 eV. The larger ones among them had had about 50 to 65 starts on PET-MAD, where later ones have 112."], "first_starts_that_became_something_else_on_PET-MAD": {"F* + P*": 11}, "formation_energy_eV": {"reaction": "HF(g) + PH3(g) → PF* + 2 H2(g)", "rev-vdW-DF2": -0.72, "r²SCAN+rVV10": -0.75, "optB88-vdW": -0.74, "RPBE": -0.17, "range": "0.58 eV, 97% of their mean size (0.03 eV without RPBE)", "signs": "agree"}, "in_rev-vdW-DF2": {"bonded": "P to 1 Pt and 1 Si", "bonds_to_the_slab_Å": {"P2–Si(s)": [2.26], "P2–Pt(s)": [2.49]}, "own_bonds_Å": {"F1–P2": 1.64}, "bader_charge_e": -0.36, "bader_charges_e": {"F1": -0.8, "P2": 0.44}, "work_function_eV": {"clean": 5.07, "with_it": 5.08}, "d_band_centre_of_the_bonded_atoms_when_clean_eV": -3.27, "largest_move_of_a_slab_atom_Å": 0.1, "wavenumbers_cm-1": "49 98 184 235 336 696", "poses_and_their_eV_above_it_on_the_structures_mesh": [["P to 1 Pt and 1 Si", 0.0], ["P to 1 Pt and 2 Si", 0.0], ["P to 1 Pt and 2 Si", 0.05], ["P to 2 Pt and 1 Si", 0.09]], "structure_Å": "F1 0.00 0.00 1.85; P2 1.51 -0.33 1.32; Pt(s) 1.60 0.31 -1.08; Si(s) 1.41 -2.11 -0.06"}, "run_times": ["a search for a fragment's poses with the learned potential PET-MAD (98 atoms): 94 s on 16 vCPUs (AMD EPYC).", "relaxations with a learned potential, and not DFT (98 atoms): 6 s on one shared H100.", "rev-vdW-DF2 relaxation of a slab, 6 runs (96 to 98 atoms): 43 to 313 s each on 16 vCPUs (AMD EPYC, Intel Xeon).", "rev-vdW-DF2 single point on a slab, with a search for lower electronic states, 4 runs (96 to 98 atoms): 25 to 374 s each on 16 vCPUs (AMD EPYC).", "r²SCAN+rVV10 single point on a slab, with a search for lower electronic states, 2 runs (96 to 98 atoms): 137 to 144 s each on 16 vCPUs (AMD EPYC).", "optB88-vdW single point on a slab, with a search for lower electronic states, 2 runs (96 to 98 atoms): 35 to 42 s each on 16 vCPUs (AMD EPYC).", "RPBE single point on a slab, with a search for lower electronic states, 2 runs (96 to 98 atoms): 25 to 30 s each on 16 vCPUs (AMD EPYC).", "rev-vdW-DF2 force constants of an adsorbate by finite differences in the DFT code (98 atoms): 203 s on 16 vCPUs (AMD EPYC)."]}